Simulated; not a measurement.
{"film": "amorphous In–Ga oxide (In:Ga = 3:1)", "defect": "one F in place of an O", "series": "F atoms in place of O in amorphous In–Ga oxide (In:Ga = 3:1), from site to site", "method": "Plane-wave PAW DFT in our DFT code, at the one k-point (¼, ¼, ¼) and at the film's own fixed lattice. r²SCAN found the structures, with the middle of a smooth cutoff at 330 eV in the searches and then at 540 eV. HSE06, DD-PBE0 and HISS are single points at those structures, at 510 eV. DD-PBE0 has 1/ε∞ = 0.255 of exact exchange, by the film's calculated ε∞, and HISS is a double range-separated hybrid. An even number of electrons was relaxed without spin, and then tested for a lower magnetic state in r²SCAN, but not in the hybrids. \"HSE06, relaxed\" is no single point, but has each structure converged again in HSE06. At each charge DFT relaxed starting structures about the site. Where a first round of those gave a form of the wanted sort, with an even number of electrons, a learned potential proposed more. The lowest form of that sort was taken, which needn't be the lowest in the cell. Where hops were searched, it then settled, step by step, into any lower minimum that it reaches with its charge kept, either over less than 0.2 eV or, if that minimum is no hop away, by a way no higher than its lowest hop. The film wasn't annealed about it. At +1 it's the ion F⁻ at the chosen O's site, or within 2.5 Å of it. At −1, r²SCAN searched for a form that traps two further electrons on metals, of which one lies within 4.2 Å of that site or of the ion. Where there is none, or the level (+1/−1) lies over the conduction edge, it's a shallow donor as far as this search shows, and any such trap is at most metastable. Its starts had the ion at or beside its site, so that form and level are for an ion that has had no time to diffuse away. Parting into a neutral vacancy and a distant ion is often lower, and is estimated apart, where both were calculated. That adds the vacancy's formation energy to that of the added ion that is its cell's lowest in r²SCAN, with no interaction or barrier. Charge 0 wasn't searched, since all three traps of one electron that we tested gave it to the band in a larger cell. A formation energy has the Fermi level at the same method's conduction edge, counts F from ½F₂ and O from ½O₂ at rest, and has Kumagai and Oba's correction for a charge's images. A level (q/q′) is the Fermi level at which those charges' lowest forms tie. Unless they say otherwise, levels are counted from the same method's conduction edge in the perfect cell, with its atoms at rest, so a positive one is in the band. The valence edge is that cell's highest filled level, and a level under it means that the holes would rather be in the band. Two charges' forms may lie at different places, and what is calculated from both then includes the energy of that move. The edges are from a 2×2×2 mesh through Γ. Electrons that spread over more than a quarter of the atoms are the band's, and give no value. Atoms' charges and spins, lengths and harmonic wavenumbers are r²SCAN's, the last with all but the defect's own atoms held. A free energy adds the ideal gases, those atoms' modes and an O₂'s spin states, less the chosen O's three modes for each O of the film that those atoms include or replace, and no other change in the film's vibrations or edges. To see whether the glass itself had relaxed, each of r²SCAN's forms was undone and relaxed, which can miss a gain. A form one hop away wasn't, and may include one. It's the end of a hop that was recorded, and others may end lower. In, Ga and Zn count as bonded to O, F or N within 2.65, 2.35 and 2.5 Å, and to Cl within 0.35 more. Two anions are bonded within 2.1 Å, or 2.3 with Cl. A metal's count of O leaves out an added O₂. Its bond to O is broken or made if it passes that length by 0.15 Å on both sides. Coordinates are in Å from the middle of the defect's anions, or from the O that has most of a lone hole, as are a form's distances to the chosen site and to other forms. The film's change leaves out any atom that is added or taken out, with its bonds.", "film's_making": "The film is modelled by 8 cubic, periodic and stoichiometric cells of 180 atoms, with no surface and no hydrogen of their own. A learned potential cooled each from a melt, at 10 K/ps from 1,900 to 700 K, at no pressure. r²SCAN relaxed the cells to zero pressure, though a cube keeps a shear stress of about 1 GPa, and aged them: it put a vacancy (neutral, and +2) or a proton at each O, or a hydride beside each metal atom, relaxed, undid that and relaxed again, and kept any form that was over 0.04 eV lower with no O–O or metal–metal bond. A wider search can still find lower ones. A sputtered or ALD film isn't made so, and its structure may differ.", "known_errors": "At 30 sites of ten such defects in three compositions, r²SCAN's search was repeated with up to twice the starts and other random shakes. Of their 55 forms, 51 kept their energy within 0.05 eV. The other four differed by 0.3 to 0.5 eV (20 to 35% of r²SCAN's mean gap), two each way, so a search can miss a lower form. The two that fell were among the five traps beside F or Cl, so the level (+1/−1) may well be too high, there by 0.15 eV. In cells four times as large, relaxed again in r²SCAN at the lower cutoff and with no new search, 55 formation energies moved by 0.13 eV, and 39 levels by 0.12 (root mean squares; both about 9% of that gap). Those of charged added O, of two holes and of two trapped electrons moved by up to 0.5. At the same structures, 16 r²SCAN levels differed in VASP by 0.04 eV, and 47 formation energies by 0.08 (root mean squares; 3 and 6% of that gap). From each method's conduction edge, 27 two-electron levels of added O, and of N, F or Cl in an O's place, lay on average 0.60 eV higher in r²SCAN than in the RPA with G₀W₀'s edge, and 0.42 higher in HSE06 (20 and 14% of G₀W₀'s gap). DD-PBE0's and HISS's differed from the RPA's by 2 and 4% of it (root mean squares).", "lab_check": "No energy or level of this defect in an amorphous film was compared with a measurement, so those and their trends with composition are unchecked. In crystals, the enthalpies of making ZnF₂ and GaF₃ from their metals' oxides and F₂, with O₂ given off, were compared with measured ones, at 298 K and with r²SCAN's harmonic modes. HSE06's were 2.5% off (0.05 eV for each F; a root mean square), within our bar of 0.2 eV, r²SCAN's and DD-PBE0's 3%, and HISS's 6%. In crystalline In₂O₃ and ZnO, r²SCAN's search found no form that traps further electrons. That agrees with measured films of In₂O₃ and (Mg,Zn)O, in which F is a shallow donor, though most of their F gives no carrier. HSE06's gap of amorphous InGaZnO₄ is 21% under measured ones, and DD-PBE0's and HISS's are 8 to 9% over.", "cell": {"atoms": "In54 Ga18 O108", "side_Å": 13.21, "film's_density_g/cm³": 6.51}, "site": "cell 5, site 89 (In4), an O that was chosen at random, apart from its cell's others", "that_O_in_the_perfect_film": {"its_metals_(and_how_many_O_each_has)": "In at 2.15 Å (5 O), In at 2.16 Å (6 O), In at 2.17 Å (6 O), In at 2.21 Å (6 O)", "Bader_charge_e": -1.3, "electron's_potential_energy_over_the_mean_at_O_eV": -0.45, "atoms_within_3.5_Å_of_it_xyz": "O 0.00 0.00 0.00; In 1.03 -1.31 -1.36; In 1.02 1.37 1.32; In -1.64 1.11 -0.89; In -1.07 -1.14 1.57; O -0.77 2.60 0.60; O 0.40 -2.80 -0.16; O -2.64 0.34 1.05; O -0.51 0.75 2.86; O 2.93 -0.75 -0.58; O 2.22 2.36 -0.11; O -2.62 -0.37 -1.96; O 0.52 -2.06 2.58; O -0.75 1.91 -2.67; O 0.17 -0.98 -3.22; O -2.19 -2.58 0.44; O 2.69 0.27 2.21"}, "cell's_gap_eV": {"r²SCAN": 1.24, "HSE06": 2.21, "DD-PBE0": 2.95, "HISS": 3.14, "HSE06, relaxed": 2.24}, "calculated_static_permittivity_in_the_correction": 15.0, "charges": [{"charge": "+1", "starting_structures": "23", "it_is": "a fluoride ion", "its_anions": [{"atom": "F", "its_metals_(and_how_many_O_each_has)": "In at 2.26 Å (5 O), In at 2.30 Å (5 O), In at 2.30 Å (4 O), In at 2.43 Å (5 O)", "Bader_charge_e": -0.81}], "from_the_chosen_site_Å": 0.04, "film's_change": {"furthest_move": "In by 0.19 Å"}, "atoms_within_3.5_Å_xyz": "F 0.00 0.00 0.00; In 1.01 1.44 1.42; In -1.77 1.18 -0.87; In 1.06 -1.43 -1.46; In -1.20 -1.16 1.76; O -0.80 2.54 0.60; O 0.35 -2.73 -0.12; O -2.63 0.33 1.07; O 2.85 -0.75 -0.59; O -0.53 0.76 2.88; O 2.16 2.35 -0.07; O -2.64 -0.36 -1.91; O -0.80 1.90 -2.63; O 0.47 -2.05 2.61; O 0.12 -0.97 -3.21; O -2.22 -2.55 0.49; O 2.65 0.29 2.23", "its_own_atoms'_wavenumbers_cm⁻¹": [346, 262, 203], "formation_energy_eV": {"r²SCAN": -0.8, "HSE06": -0.63, "DD-PBE0": -0.31, "HISS": -0.24, "HSE06, relaxed": -0.6}, "of_which_the_images'_correction_in_r²SCAN_eV": 0.1, "to_add_for_a_free_energy_eV": {"against": "1 bar of F₂ and 0.2 bar of O₂", "100 °C": -0.07}}, {"charge": "−1", "starting_structures": "42, of which 35 shared their charge with a band, or had no bond to hold it", "it_is": "a fluoride ion, with two electrons trapped near it", "its_anions": [{"atom": "F", "its_metals_(and_how_many_O_each_has)": "In at 2.24 Å (5 O), In at 2.31 Å (5 O), In at 2.31 Å (5 O), In at 2.40 Å (4 O)", "Bader_charge_e": -0.82}], "trapped_electrons": {"of_the_highest_filled_level": "In with 4 O has 15% (and gains 0.43 e), In with 4 O has 15% (and gains 0.42 e)", "closest_of_those_metals": "In–In at 2.92 Å, against 3.46 in the perfect film"}, "from_the_chosen_site_Å": 0.14, "film's_change": {"furthest_move": "O by 0.95 Å", "move_over_0.5_Å": "1 O", "bonds_broken": "1 In–O", "bonds_made": "1 In–O"}, "atoms_within_3.5_Å_xyz": "F 0.00 0.00 0.00; In 1.08 1.47 1.31; In -1.14 -1.10 1.68; In -1.70 1.21 -0.99; In 1.35 -1.18 -1.59; O -0.75 2.56 0.47; O -2.60 0.36 0.97; O 0.54 -2.72 -0.51; O -0.46 0.81 2.79; O 0.59 -1.95 2.44; O 2.23 2.33 -0.19; O 2.92 -1.43 -0.06; O -2.06 -2.51 0.34; O -2.56 -0.32 -2.05; O -0.79 1.96 -2.77", "its_own_atoms'_wavenumbers_cm⁻¹": [318, 261, 234], "trapped_electrons'_Kohn–Sham_level_from_the_conduction_edge_eV": {"r²SCAN": 0.31, "HSE06": 0.0, "DD-PBE0": -0.62, "HISS": -0.28, "HSE06, relaxed": -0.37}, "formation_energy_eV": {"r²SCAN": 0.95, "HSE06": 0.87, "DD-PBE0": 0.59, "HISS": 0.75, "HSE06, relaxed": 0.78}, "of_which_the_images'_correction_in_r²SCAN_eV": 0.08, "to_add_for_a_free_energy_eV": {"against": "1 bar of F₂ and 0.2 bar of O₂", "100 °C": -0.07}}], "between_the_charges'_forms_in_r²SCAN_Å": {"+1 and −1": 0.2}, "levels_from_the_conduction_edge_eV": {"(+1/−1)": {"r²SCAN": 0.87, "HSE06": 0.75, "DD-PBE0": 0.45, "HISS": 0.49, "HSE06, relaxed": 0.69}}, "stablest_of_these_charges_at_the_conduction_edge,_before_any_hop": {"r²SCAN": "+1", "HSE06": "+1", "DD-PBE0": "+1", "HISS": "+1", "HSE06, relaxed": "+1"}, "those_methods_agree_on_it": true, "formation_energy_of_this_site's_bare_vacancy,_before_any_settling_elsewhere,_by_charge_eV": {"+2": {"r²SCAN": 3.89, "HSE06": 3.95, "DD-PBE0": 4.62, "HISS": 5.12}, "0": {"r²SCAN": 4.23, "HSE06": 3.99, "DD-PBE0": 4.02, "HISS": 4.5, "HSE06, relaxed": 3.99}}, "energy_of_filling_it_from_½F₂,_with_electrons_at_the_conduction_edge_eV": {"from charge 0 to +1": {"r²SCAN": -5.03, "HSE06": -4.62, "DD-PBE0": -4.33, "HISS": -4.74, "HSE06, relaxed": -4.59}, "from charge +2 to +1": {"r²SCAN": -4.69, "HSE06": -4.58, "DD-PBE0": -4.93, "HISS": -5.36}}, "if_it_parts_into_that_vacancy_and_a_distant_ion": {"added_ions_compared_in_this_cell": 2, "formation_energy_of_the_lowest_at_−1_eV": {"r²SCAN": -2.83, "HSE06": -2.72, "DD-PBE0": -3.07, "HISS": -3.43, "HSE06, relaxed": -2.74}, "its_sum_with_the_neutral_vacancy's_eV": {"r²SCAN": 1.4, "HSE06": 1.28, "DD-PBE0": 0.96, "HISS": 1.07, "HSE06, relaxed": 1.25}, "that_sum_over_the_searched_form_at_−1_eV": {"r²SCAN": 0.45, "HSE06": 0.41, "DD-PBE0": 0.37, "HISS": 0.32, "HSE06, relaxed": 0.47}, "level_(+1/−1)_with_that_sum,_from_the_conduction_edge_eV": {"r²SCAN": 1.1, "HSE06": 0.95, "DD-PBE0": 0.63, "HISS": 0.66, "HSE06, relaxed": 0.92}}, "notes": ["At charge −1, in r²SCAN, HSE06 and HISS, the highest filled level lies over the conduction edge or within 0.3 eV of it, so in a larger cell the band may take its electrons.", "In r²SCAN, HSE06, DD-PBE0, HISS and relaxed HSE06 it's a shallow donor here, unless the ion can leave its site behind, and this form at −1 is at most metastable."], "note_on_the_runs": "A run of rough relaxations has up to four, with the time of all and the steps of the longest.", "run_times": ["rough r²SCAN relaxations of a search, in our DFT code, 22 runs (180 atoms): 84 to 1,541 s each on 4 vCPUs (AMD EPYC, Intel Xeon).", "relaxations with a learned potential, and not DFT (180 atoms): 7 s on one shared H100.", "r²SCAN relaxation and single point, in our DFT code, 2 runs (180 atoms): 223 to 757 s each on 8 vCPUs (Intel Xeon).", "single points in HSE06, DD-PBE0, HISS, with the search for lower states, in our DFT code, 2 runs (180 atoms): 42 to 54 s each on one H100.", "HSE06 relaxation and single point, in our DFT code, 2 runs (180 atoms): 26 to 38 s each on one H100.", "r²SCAN force constants by finite differences, in our DFT code, 3 runs (180 atoms): 188 to 642 s each on 8 vCPUs (AMD EPYC, Intel Xeon).", "the molecule F₂ in each method, with its modes, in our DFT code (2 atoms): 210 s on 8 vCPUs (AMD EPYC 9755).", "the molecule O₂ in each method, in our DFT code (2 atoms): 43 s on one H200.", "rough r²SCAN relaxations of a search, in our DFT code (180 atoms): 80 s on 8 vCPUs (AMD EPYC).", "r²SCAN relaxation and single point, in our DFT code (180 atoms): 12 s on one H200.", "single points in HSE06, DD-PBE0, HISS, with the search for lower states, in our DFT code (180 atoms): 44 s on one H200.", "HSE06 relaxation and single point, in our DFT code (180 atoms): 26 s on one H200.", "single points in r²SCAN, HSE06, DD-PBE0, HISS, with the search for lower states, in our DFT code (180 atoms): 145 s on one H200.", "single points in HSE06, with the search for lower states, in our DFT code (180 atoms): 40 s on one H200."]}